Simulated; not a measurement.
{"formula": "Gd2YMg3Pd2Au", "space_group": "Amm2", "property": "orbital make-up of the electronic states", "method": {"name": "r²SCAN, with Löwdin's projections of the states", "program": "our DFT code", "known_error": "In our tests on 61 crystals, our DFT code and VASP agreed within 0.05 eV on a centre and 1 point on a share nine times in ten, but another choice of orbitals often changes a share by 10 to 60% of itself, and typically moves a centre by 0.1 eV, or by 0.3 for an early metal's d and 0.7 for a metal's p."}, "notes": ["Our DFT code projects the states on free atoms' orbitals, made orthogonal by Löwdin's method, and our own script averages over energy, so counts and shares are approximate.", "A shell's centre is the mean energy of the middle 80% of its filled states, over all its element's atoms, and its marks are the means around their 10% and 90% points. Its count includes its share of the bonds, so a formally empty shell has one too.", "r²SCAN puts Gd's filled 4f states about 3 eV too high, and its empty ones too low.", "Energies are from the Fermi level, and states are counted down to −12 eV, or −17 for Gd 5d and Y 4d. A shell may have gaps between its marks, so its centre is a mean and needn't be a level. Weight in a distant band can pull a mark far out, and the centre too.", "Densities of states are of both spins, and are converged to about 5%, except beside narrow peaks and in dips. Those at the Fermi level are averaged over about 0.1 eV, so beside a steep edge they take in its tail.", "The rest of the states lies in shells that aren't named, such as most elements' outer s, or in no orbital, as between the atoms. Most metals' empty p shells aren't projected on, so their neighbours' counts and shares take in part of that weight.", "The d shells of Gd and Y are wide enough to take in part of the neighbours' states, so their weight in the filled states and at the Fermi level can be too high.", "These states are calculated without spin–orbit coupling, which would split Au 5d and Gd 4f.", "The remaining notes are on the crystal's structure and ground state.", "r²SCAN can choose the wrong magnetic order in a metal."], "structure": {"cell": {"a": 4.084, "b": 13.042, "c": 7.501}, "sites": [["Gd", "4d", 0, 0.2075, 0], ["Y", "2a", 0, 0, 0.3779], ["Mg", "2b", 0.5, 0, 0.0402], ["Mg", "4e", 0.5, 0.1228, 0.668], ["Pd", "4e", 0.5, 0.1662, 0.2925], ["Au", "2a", 0, 0, 0.7917]], "relaxed_in": "r²SCAN", "starting_structure": "a calculated one from the Open Quantum Materials Database"}, "values": {"filled_shells": {"Gd 5d": {"electrons_per_atom": 2.3, "centre_eV": -1.96, "lower_mark_eV": -4.4, "upper_mark_eV": -0.2}, "Gd 4f": {"electrons_per_atom": 7.0, "centre_eV": -5.61, "lower_mark_eV": -5.7, "upper_mark_eV": -5.5}, "Y 4d": {"electrons_per_atom": 2.2, "centre_eV": -1.95, "lower_mark_eV": -4.4, "upper_mark_eV": -0.2}, "Pd 4d": {"electrons_per_atom": 9.4, "centre_eV": -3.4, "lower_mark_eV": -3.8, "upper_mark_eV": -2.8}, "Au 5d": {"electrons_per_atom": 9.7, "centre_eV": -5.35, "lower_mark_eV": -5.7, "upper_mark_eV": -4.8}}, "states_at_the_fermi_level_per_eV_per_atom": 0.72, "mean_states_per_eV_per_atom_in_ranges_from_the_fermi_level": {"−1.5 to 0 eV": 0.46, "−0.3 to 0 eV": 0.72, "0 to 0.3 eV": 0.68, "0 to 1.5 eV": 0.88}, "shares_at_the_fermi_level_percent": {"Gd 5d": 38, "Y 4d": 19, "Pd 4d": 4, "Gd 4f": 2, "Au 5d": 1, "the rest": 37}, "states_at_the_fermi_level_per_eV_per_atom_of_its_element": {"Gd 5d": 1.23, "Gd 4f": 0.058, "Y 4d": 1.22, "Pd 4d": 0.12, "Au 5d": 0.064}}, "ground_state": {"method": "r²SCAN", "program": "our DFT code", "energy_above_hull_meV_per_atom": 4, "magnetic_order": "antiferromagnetic"}, "notes_on_the_results": {"notes": ["Within 1.5 eV of the Fermi level the density of states, per eV and atom and averaged over about 0.1 eV, is highest (5.07) at the upper end of that range. Within 1.5 eV of the Fermi level it is lowest (0.23) at −1.10 eV."]}, "run_times": {"this_property": ["Our DFT code, r²SCAN single point with density of states (18 atoms, 6×6×6 k-mesh, 10×10×10 k-mesh for the density of states, spin-polarised): 2.4 min on 16 vCPUs (AMD EPYC)."]}}